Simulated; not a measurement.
{"formula": "Cr5P4", "space_group": "I4/m", "property": "magnetic ground state among collinear orders", "method": {"name": "r²SCAN", "program": "dft", "known_error": "On metals of V to Ni other than oxides and halides in our tests, it told rightly whether a magnet has a net moment or is an antiferromagnet in 82 of 96, made strong magnets' net moments 14% too large on average, and gave moments to 13 of 22 that have no magnetic order. Its competing phases and elements may have used any of our builds. Put on one zero, their energies agreed within 0.13 meV per atom in nine of ten, but about one magnetic run in fifty ended in another state."}, "notes": ["The moments are spins alone, and a site's is that within a sphere whose radius is about 0.4 of its atom's shortest bond.", "A label such as Cr1 counts that element's sites, in the structure's order.", "r²SCAN puts the magnetic metals Cr, Fe and Co too low in energy beside many of their compounds, so one that has been made can seem unstable, most of all where that element is among its competing phases.", "Plain r²SCAN's moments in the antiferromagnetic metals that we tested were about right where the measured ones are large, but 1 to 2 μB too high where those are about 2 μB or less. Plain r²SCAN also gives moments, small or large, to many metals that have no magnetic order."], "caution": "Some of these results are doubtful; see the notes after them.", "values": {"magnetic_order": "antiferromagnetic", "kind_of_order_is_decided_in_this_method": true, "net_moment_μB_per_formula_unit": 0.0, "site_moments_μB": {"Cr1": [2.38, -2.38], "Cr2": [2.25, -2.25], "P": [0.05, -0.05]}, "list_of_orders": [{"order": "the ground state's order (spins opposed in all of the Cr1–Cr2 pairs at 2.64 Å and all of the Cr2–Cr2 pairs at 3.01 Å)", "energy_meV_per_magnetic_atom": -136}, {"order": "spins opposed in all of the Cr1–Cr2 pairs at 2.64 Å and none of the Cr2–Cr2 pairs at 3.01 Å", "energy_meV_per_magnetic_atom": 0}, {"order": "spins opposed in half of the Cr1–Cr2 pairs at 2.64 Å and none of the Cr2–Cr2 pairs at 3.01 Å", "energy_meV_per_magnetic_atom": 24}]}, "structure": {"cell": {"a": 8.863, "c": 3.336}, "sites": [["Cr", "2a", 0, 0, 0], ["Cr", "8h", 0.3015, 0.3815, 0], ["P", "8h", 0.0622, 0.2706, 0]], "relaxed_in": "r²SCAN", "starting_structure": "a calculated one from the Open Quantum Materials Database"}, "ground_state": {"method": "r²SCAN", "program": "dft", "energy_above_hull_meV_per_atom": 92}, "notes_on_the_results": {"notes": ["By their coarse meshes of k-points, the list's energies can be several meV off.", "Spins are opposed in all of the Cr1–Cr2 pairs at 2.64 Å and in none of the Cr2–Cr2 pairs at 2.90 Å. The spins form alternating (001) layers, 1.7 Å apart.", "This is the lowest state found from 30 collinear starts. The list's distances and energies, per Cr, are from rougher runs with fewer k-points, on one structure close to the final one. With the two compared states relaxed and with the full k-points, this state lies 45 meV per Cr below the state whose large Cr spins are parallel. The list leaves out further states, from +28 up.", "In the relaxed state with parallel spins, an ion's moment is under half of its size here, so that difference isn't a coupling of the spins."]}}